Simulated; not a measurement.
{"formula": "SrCuScSe3", "space_group": "Cmcm", "property": "effective masses", "method": {"name": "r²SCAN without spin–orbit coupling or phonons, as the bare bands' conductivity masses, averaged over each edge's carriers at 300 K", "program": "The DFT code and BoltzTraP2 26.3.1", "known_error": "In our tests against HSE06 with spin–orbit coupling, r²SCAN's mean masses were 8% off for the electrons of 12 semiconductors and 13% off for the holes of nine, which were mostly too light."}, "notes": ["A carrier's mass is the harmonic mean over directions.", "The distance to the next band is the least at one k-point, among the states within 0.1 eV of the edge.", "Coordinates of k are in the reciprocal axes of the conventional cell.", "The remaining notes are on the crystal's structure and ground state.", "r²SCAN puts Cu's and Ag's filled d levels too high, so such a compound's gap is typically 0.6 to 1.1 eV too narrow, and can close."], "values": {"electron_mass_mₑ": 0.78, "electron_masses_by_direction_mₑ": {"along a": 0.43, "along b": 1.2, "along c": 1.4}, "electron_density_of_states_mass_mₑ": 0.86, "effective_density_of_conduction_states_at_300_K_per_cm3": 2e+19, "conduction_bottom_at": "zone-boundary point k = (0, 1, 0)", "distance_to_the_next_conduction_band_eV": 0.16, "hole_mass_mₑ": 0.63, "hole_masses_by_direction_mₑ": {"along a": 0.31, "along c": 0.98, "along b": 1.8}, "hole_density_of_states_mass_mₑ": 0.76, "effective_density_of_valence_states_at_300_K_per_cm3": 1.7e+19, "valence_top_at": "Γ", "distance_to_the_next_valence_band_eV": 0.04}, "structure": {"cell": {"a": 3.987, "b": 13.435, "c": 10.186}, "sites": [["Sr", "4c", 0, 0.2484, 0.25], ["Cu", "4c", 0, 0.5296, 0.25], ["Sc", "4a", 0, 0, 0], ["Se", "4c", 0, 0.9249, 0.25], ["Se", "8f", 0, 0.3659, 0.5572]], "relaxed_in": "r²SCAN", "starting_structure": "a calculated one from the Open Quantum Materials Database"}, "ground_state": {"method": "r²SCAN", "program": "dft", "energy_above_hull_meV_per_atom": 0, "magnetic_order": "none"}, "notes_on_the_results": {"notes": ["The remaining notes are on the crystal's structure and ground state.", "The crystal's relaxation began in space group Pnma with 24 atoms in the primitive cell, and ended within 0.03 Å of the higher symmetry of space group Cmcm."]}, "run_times": {"this_property": ["r²SCAN single point with band energies (12 atoms, 96 k-points, bands at 48 k-points): 19 s on 4 vCPUs (AMD EPYC).", "r²SCAN single point with band energies, 5 runs (12 atoms, 96 k-points): from 17 s (bands at 250 k-points) to 25 s (bands at 320 k-points) on 16 vCPUs (AMD EPYC), summing to 1.7 min.", "BoltzTraP2, band interpolation and Boltzmann transport (12 atoms, 6 bands, 613 irreducible k-points): 16 s on 4 vCPUs (AMD EPYC).", "Together these used 29 vCPU-minutes."]}}